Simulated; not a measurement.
{"formula": "Co2O3", "space_group": "R-3c", "property": "relaxed structure and formation energy", "method": {"name": "r²SCAN+U (U = 2.3 eV on Co)", "program": "dft", "known_error": "On oxides and halides with a U in our tests, it missed measured formation enthalpies by 0.03 eV per atom and volumes by 1% on average. Its competing phases and elements may have used any of our builds. Put on one zero, their energies agreed within 0.13 meV per atom in nine of ten, but about one magnetic run in fifty ended in another state."}, "notes": ["A learned potential took the relaxation's first steps, and DFT finished it. No distortion of lower symmetry was looked for, except any that an order of spins or orbitals brings, so the crystal may be unstable against one.", "The hull is built from a list of measured and predicted phases of these elements, in the same method. Most of those were relaxed by a learned potential and then loosely by DFT, which in a few left the potential's cell as it was.", "The energies of the metals with a U, and of O₂, F₂ and Cl₂, each have a shift that is fitted to measured formation enthalpies.", "The formation energy is relative to Co's fitted energy and O₂'s fitted energy.", "In a compound of low-spin Fe, Co or Ni without moments, the gap in r²SCAN+U can be too wide as well as too narrow."], "values": {"formation_energy_eV_per_atom": -1.177, "energy_above_hull_meV_per_atom": 44, "band_gap_eV": 2.34, "gap_is_direct": false, "least_direct_gap_eV": 2.43, "density_g_per_cm3": 6.49, "volume_Å3_per_atom": 8.49, "magnetic_order": "none", "dimensions_of_bonding": 3, "is_polar": false, "nearest_neighbours_Å": {"Co–O": 1.89}, "neighbours": {"Co": "6 O (3 at 1.89 and 3 at 1.91 Å) [CoO₆ octahedron, angles 82 to 99°]", "O": "4 Co (2 at 1.89 and 2 at 1.91 Å)"}, "shortest_distances_of_other_pairs_Å": {"Co–Co": 2.51}, "lowest_mixture_of_other_formulas": [{"formula": "Co3O4", "space_group": "Fd-3m", "share_of_atoms": 0.933, "formation_energy_eV_per_atom": -1.309, "structure_is_from": "the Materials Project"}, {"formula": "O2", "share_of_atoms": 0.067}], "energy_above_that_mixture_meV_per_atom": 44}, "measured": ["Measured on Co2O3 (phase not stated): band gap 1.8 eV (approximate value).", "Measured on Co2O3 (phase not stated): density 5.18 g/cm³ (given as specific gravity)."], "structure": {"cell": {"a": 4.767, "c": 12.938}, "sites": [["Co", "12c", 0, 0, 0.1528], ["O", "18e", 0.3028, 0, 0.25]], "relaxed_in": "r²SCAN+U (U = 2.3 eV on Co)", "before_relaxation": {"source": "a calculated one from the Open Quantum Materials Database", "space_group": "R-3c", "cell": {"a": 4.771, "c": 12.926}, "sites": [["Co", "12c", 0, 0, 0.1522], ["O", "18e", 0.3031, 0, 0.25]]}}, "notes_on_the_results": {"notes": ["Through its 6 O, Co shares a face with 1 Co, edges with 3 Co, and corners with 9 Co (Co–O–Co 120 to 133°).", "Another structure of this formula, one built by analogy with a form of Rh₂O₃, in space group Pbca, lies 22 meV per atom above the crystal.", "The relaxed crystal is itself among the listed phases, one built by analogy with a form of Fe₂O₃.", "This is the lowest state found from six collinear starts. With the two compared states relaxed and with the full k-points, the best magnetic state is antiferromagnetic, with moments of up to 2.5 μB, and lies 370 meV per Co higher.", "Occupations of the d shells' natural orbitals, out of 1 for each spin, with U = 2.3 eV on Co: Co, 0.99 × 3, 0.34 × 2 in both spins.", "A run that starts from free atoms' orbitals, with high parallel spins, ends instead in a metal with moments of 1.9 μB. That lies 254 meV per atom above the lowest state that a search of the orbitals finds, with both on a starting guess that a learned potential had relaxed and DFT hadn't.", "The band gap is indirect, from a point near k = (0, 0.5, 0.14) to a point near k = (0, 0.41, 0.81). The least direct gap lies at a point near k = (0.07, 0.33, 0.85). Here k is in the reciprocal axes of the conventional cell."]}, "run_times": {"relaxation_and_ground_state": ["The learned potential PET-OMat, first guess at the structure, which DFT may not use (10 atoms): 7 s on 4 vCPUs (AMD EPYC).", "r²SCAN+U single point, 17 runs (10 atoms): from 5 s (4×4×4 k-mesh, light settings) to 29 s (100 k-points, spin-polarised) on 4 vCPUs, summing to 4.8 min.", "r²SCAN+U single point (20 atoms, 108 k-points, spin-polarised, light settings): 14 s on 16 vCPUs (AMD EPYC).", "r²SCAN+U search for the lowest filling of the orbitals, 2 runs (10 atoms, 3×3×3 k-mesh, spin-polarised, light settings): 56 s to 3.3 min each on 4 vCPUs (AMD EPYC).", "r²SCAN+U relaxation (10 atoms, 5×5×5 k-mesh, 6 steps): 13 s on 4 vCPUs (AMD EPYC).", "r²SCAN+U relaxation, 4 runs (10 atoms, spin-polarised): from 11 s (6×6×6 k-mesh, 7 steps) to 95 s (432 k-points, 9 steps) on 16 vCPUs (AMD EPYC), summing to 3.2 min.", "r²SCAN+U single point with band energies, 2 runs (10 atoms, 448 k-points): 11 s (bands at 37 k-points) and 13 s (bands at 102 k-points) on 4 vCPUs (AMD EPYC).", "Together these used 94 vCPU-minutes."]}}